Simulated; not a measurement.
{"formula": "YPd12Sn3", "space_group": "P4/mmm", "property": "electric field gradients and quadrupole couplings", "method": {"name": "r²SCAN", "program": "our DFT code", "known_error": "In our tests on 74 crystals, 83 quadrupole couplings of various elements lay typically 10% from the measured ones, and within 25% four times in five, though small ones can be far off."}, "notes": ["The gradients are for atoms at rest. Vzz is the tensor's principal value of largest size. A coupling is the size of eQVzz/h, for the isotope's tabulated quadrupole moment Q (Stone, IAEA, INDC(NDS)-0833, 2021). A site's number counts its element's sites in the structure's order.", "Spin–orbit coupling is left out, which can move the gradients at and beside Sn. In our tests it moved some heavy elements' by next to nothing, and Bi's in Bi₂Se₃ by over half."], "caution": "Some of these results are doubtful; see the notes after them.", "values": {"sites": {"Y": {"Vzz_1e21_V_per_m2": 0.51, "asymmetry": 0.0}, "Pd1": {"Vzz_1e21_V_per_m2": -12.3, "asymmetry": 0.0, "Vzz_axis": "along c", "isotope": "105Pd", "quadrupole_coupling_size_MHz": 196, "highest_NQR_line_MHz": 58.8}, "Pd2": {"Vzz_1e21_V_per_m2": -8.17, "asymmetry": 0.0, "Vzz_axis": "along c", "isotope": "105Pd", "quadrupole_coupling_size_MHz": 130, "highest_NQR_line_MHz": 39.1}, "Pd3": {"Vzz_1e21_V_per_m2": -7.74, "asymmetry": 0.0, "Vzz_axis": "along c", "isotope": "105Pd", "quadrupole_coupling_size_MHz": 124, "highest_NQR_line_MHz": 37.1}, "Pd4": {"Vzz_1e21_V_per_m2": -8.51, "asymmetry": 0.26, "Vzz_axis": "at right angles to c", "isotope": "105Pd", "quadrupole_coupling_size_MHz": 136, "highest_NQR_line_MHz": 40.2}, "Pd5": {"Vzz_1e21_V_per_m2": -8.77, "asymmetry": 0.14, "Vzz_axis": "at right angles to c", "isotope": "105Pd", "quadrupole_coupling_size_MHz": 140, "highest_NQR_line_MHz": 41.8}, "Sn1": {"Vzz_1e21_V_per_m2": null}, "Sn2": {"Vzz_1e21_V_per_m2": -0.96, "asymmetry": 0.0}}}, "structure": {"cell": {"a": 4.036, "c": 16.019}, "sites": [["Y", "1a", 0, 0, 0], ["Pd", "1c", 0.5, 0.5, 0], ["Pd", "1d", 0.5, 0.5, 0.5], ["Pd", "2h", 0.5, 0.5, 0.2537], ["Pd", "4i", 0, 0.5, 0.131], ["Pd", "4i", 0, 0.5, 0.3764], ["Sn", "1b", 0, 0, 0.5], ["Sn", "2g", 0, 0, 0.2531]], "relaxed_in": "r²SCAN", "starting_structure": "a calculated one from the Alexandria database"}, "ground_state": {"method": "r²SCAN", "program": "our DFT code", "energy_above_hull_meV_per_atom": 2, "magnetic_order": "none"}, "notes_on_the_results": {"notes": ["In 10²¹ V/m², Vzz comes out as +0.1 (asymmetry 0.00) at Sn1. That isn't given as a value, since it changes much with the k-points.", "By Löwdin's projections, Pd1's d orbitals hold 9.36 electrons, and dxy + dx²−y² − (dxz + dyz)/2 − dz² is −0.02, with z along the axis of Vzz; Pd4's d orbitals hold 9.39 electrons, and dxy + dx²−y² − (dxz + dyz)/2 − dz² is −0.03, with z along the axis of Vzz; Pd5's d orbitals hold 9.37 electrons, and dxy + dx²−y² − (dxz + dyz)/2 − dz² is −0.06, with z along the axis of Vzz. These counts move charge from anions to cations, so they compare only between sites with like neighbours, and to about 0.03 electron. A positive imbalance makes Vzz more positive, but uneven p orbitals, which aren't counted, often outweigh it.", "The gradient at Pd1, Pd2, Pd3, Pd4 and Pd5 is what is left of large parts that cancel. In our repeats of gradients over 0.3 × 10²¹ V/m² that passed our other checks, our DFT code's and VASP's sizes differed by over a quarter at 3 of 36 sites of Pd and 12 of 55 of Pt.", "At Y and Sn2, a coarser mesh of k-points may change the gradient by up to a quarter, or by 0.04 × 10²¹ V/m² where it is small."]}, "run_times": {"this_property": ["Our DFT code, r²SCAN single point with electric field gradients (16 atoms, 726 k-points): 18 s on 16 vCPUs (AMD EPYC).", "Our DFT code, r²SCAN single point with electric field gradients (16 atoms, 324 k-points): 29 s on 4 vCPUs (AMD EPYC).", "Our DFT code, r²SCAN single point (16 atoms, 864 k-points): 27 s on 16 vCPUs (AMD EPYC).", "Together these used 14 vCPU-minutes."]}}